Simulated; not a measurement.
{"formula": "Sc5MgGa4", "space_group": "P4/mmm", "property": "Bader charges", "method": {"name": "r²SCAN, with Bader's analysis of the density", "program": "our DFT code", "known_error": "In our tests on over 100 crystals, our DFT code's and VASP's mean charges of an element differed by 0.01 e in the median, and by about 0.3 e at most, in perchlorates, where our DFT code's match a calculation with all the electrons."}, "notes": ["Sites are numbered by element in the order of the structure's list, and are given only where an element's atoms differ by 0.05 e or more.", "A Bader charge is not an oxidation state: in a salt it's usually smaller, and in an alloy it also counts how the atoms share the space.", "Our own script averages the atoms' charges, and gives any maximum of the density on a bond between two like atoms of a non-metal or metalloid to those atoms.", "Electrons between the atoms, as in an electride, count as an atom's unless the density has a maximum there."], "caution": "Some of these results are doubtful; see the notes after them.", "values": {"mean_charges_e": {"Sc": 1.3, "Mg": null, "Ga": -1.54}, "charges_of_unlike_sites_e": {"Sc1": 1.37, "Sc2": 1.38, "Sc3": 1.2, "Ga1": -1.39, "Ga2": -1.7}, "mean_basin_volumes_Å3": {"Sc": 13.2, "Mg": 13.9, "Ga": 26.7}, "electrons_outside_the_atoms_per_formula_unit": null}, "structure": {"cell": {"a": 3.392, "c": 16.895}, "sites": [["Sc", "1a", 0, 0, 0], ["Sc", "2g", 0, 0, 0.1936], ["Sc", "2g", 0, 0, 0.3872], ["Mg", "1d", 0.5, 0.5, 0.5], ["Ga", "2h", 0.5, 0.5, 0.097], ["Ga", "2h", 0.5, 0.5, 0.2935]], "relaxed_in": "r²SCAN", "starting_structure": "a calculated one from the Alexandria database"}, "ground_state": {"method": "r²SCAN", "program": "our DFT code", "energy_above_hull_meV_per_atom": 83, "magnetic_order": "none"}, "notes_on_the_results": {"notes": ["The density has maxima away from the nuclei, whose 0.94 electrons per formula unit belong to no atom.", "Some are so faint that a small change of the density could remove them. Mg has +0.60 e with them and about −0.35 without, so its charge is not settled.", "The basins leave out 4% of the cell, where the density is under 0.001 electrons per bohr³ or belongs to no atom."]}, "run_times": {"this_property": ["Our DFT code, r²SCAN single point with Bader charges (10 atoms, 484 k-points): 27 s on 4 vCPUs (AMD EPYC)."]}}